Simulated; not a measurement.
{"formula": "Y2GeO5", "space_group": "Pnma", "property": "electronic permittivity and Born charges", "method": {"name": "HSE06 perturbation theory, with the ions held, on the structure from r²SCAN", "program": "dft", "known_error": "In our tests of HSE06 on 19 crystals without moments, the electronic permittivity was typically 2% from the measured one, and at worst 35% too low."}, "notes": ["The indices and the reflectance, at normal incidence, hold well below the gap and above the vibrations, and the polarisability is by Clausius and Mossotti's relation. A single permittivity is a mean over directions, and the single index and the reflectance follow from the mean electronic permittivity. The principal indices are listed lowest first, and the birefringence is their spread.", "Tensors have x along a and y in the plane of a and b, and a Born tensor is that of the atom at its site's listed position, with a row for each direction of the field. An element's sites are numbered in the structure's order.", "The structure's stability wasn't tested in HSE06.", "The remaining notes are on the crystal's structure and ground state.", "The gap in r²SCAN is typically 20 to 30% too narrow, by our tests."], "caution": "Some of these results are doubtful; see the notes after them.", "values": {"electronic_permittivity": 3.53, "refractive_index": 1.88, "principal_refractive_indices": [1.866, 1.873, 1.897], "birefringence": 0.032, "reflectance_below_the_gap": 0.093, "electronic_polarisability_Å3_per_formula_unit": 11.4, "electronic_permittivity_tensor": [[3.48, 0, 0], [0, 3.6, 0], [0, 0, 3.51]], "born_charges_e": [{"site": "Y1", "mean": 3.8, "tensor": [[3.89, 0, -0.16], [0, 3.81, 0], [-0.36, 0, 3.7]]}, {"site": "Y2", "mean": 3.64, "tensor": [[3.67, 0, 0.24], [0, 3.77, 0], [0.09, 0, 3.48]]}, {"site": "Ge", "mean": 3.71, "tensor": [[3.16, 0, 0.12], [0, 4.33, 0], [0.29, 0, 3.66]]}, {"site": "O1", "mean": -2.11, "tensor": [[-2.66, 0, -0.46], [0, -2.14, 0], [-0.39, 0, -1.52]]}, {"site": "O2", "mean": -2.23, "tensor": [[-1.87, 0, 0.08], [0, -2.18, 0], [0.01, 0, -2.65]]}, {"site": "O3", "mean": -2.27, "tensor": [[-2.12, 0, -0.01], [0, -2.28, 0], [-0.06, 0, -2.4]]}, {"site": "O4", "mean": -2.17, "tensor": [[-1.69, 0, 0.07], [0, -3.0, 0], [0.16, 0, -1.83]]}, {"site": "O5", "mean": -2.37, "tensor": [[-2.38, 0, -0.15], [0, -2.31, 0], [-0.26, 0, -2.44]]}]}, "measured": ["Measured on Y2GeO5 (phase not stated): refractive index 1.848."], "structure": {"cell": {"a": 10.272, "b": 3.696, "c": 11.009}, "sites": [["Y", "4c", 0.107, 0.25, 0.2189], ["Y", "4c", 0.1365, 0.25, 0.5552], ["Ge", "4c", 0.1781, 0.25, 0.877], ["O", "4c", 0.0123, 0.25, 0.8437], ["O", "4c", 0.224, 0.25, 0.0352], ["O", "4c", 0.2609, 0.25, 0.7305], ["O", "4c", 0.2689, 0.25, 0.3794], ["O", "4c", 0.4918, 0.25, 0.1049]], "relaxed_in": "r²SCAN", "starting_structure": "a calculated one from the Alexandria database"}, "ground_state": {"method": "r²SCAN", "program": "dft", "energy_above_hull_meV_per_atom": 0, "magnetic_order": "none"}, "notes_on_the_results": {"notes": ["Those differ slightly, which adds to the error of any difference between the runs, and can by itself fail a check.", "The field's k-mesh was a little too coarse. So HSE06's response is corrected by two thirds of the change that r²SCAN shows from that mesh to a converged one, since HSE06's electronic permittivity changed by about that share in our tests. Uncorrected, the mean electronic permittivity is 3.50."]}, "run_times": {"this_property": ["HSE06 single point (32 atoms, 6 k-points): 12 s on 16 vCPUs (AMD EPYC).", "HSE06 DFPT permittivity and Born charges with their ground state (32 atoms, 6 k-points): 12 min on 16 vCPUs (AMD EPYC).", "r²SCAN DFPT permittivity and Born charges with their ground state (32 atoms, 6 k-points): 69 s on 16 vCPUs (AMD EPYC).", "r²SCAN DFPT permittivity and Born charges with their ground state (32 atoms, 24 k-points, further k-points of its own for the field's response): 27 s on 16 vCPUs (AMD EPYC).", "Together these used 3.7 vCPU-hours."]}}